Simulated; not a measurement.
{"formula": "KAg2NpCl8", "space_group": "P-1", "property": "relaxed structure and formation energy", "method": {"name": "r²SCAN+U (U = 1 eV on Np)", "program": "dft", "known_error": "On 18 oxides and halides of Np and Pu in our tests, each left out of the fit of its elements' energies, it missed measured formation enthalpies by 0.04 eV per atom on average, but, partly against estimated enthalpies, it put some halides 0.05 to 0.27 too low."}, "notes": ["A learned potential took the relaxation's first steps, and DFT finished it. No distortion of lower symmetry was looked for, except any that an order of spins or orbitals brings, so the crystal may be unstable against one.", "The values with spin–orbit coupling rest on a further run, with no atom moved and the spins started along c. All the others leave it out.", "The hull is built from a list of measured and predicted phases of these elements, in the same method. Most of those were relaxed by a learned potential and then loosely by DFT, which in a few left the potential's cell as it was.", "The energies of the metals with a U, and of O₂, F₂ and Cl₂, each have a shift that is fitted to measured formation enthalpies.", "In our tests on halides, partly against estimated enthalpies, the method favoured trivalent Np too much, by up to 0.25 eV per atom, which bears on the energy above the hull.", "A label such as Cl1 counts that element's sites, in the structure's order.", "The formation energy is relative to bcc K, fcc Ag, Np's fitted energy and Cl₂'s fitted energy.", "Our list of phases has no other structure of this formula, so none was compared.", "The moments on neptunium are the spins alone, without the orbital moment, which opposes the spin and is usually as large or larger. The real moments on neptunium, and their order, may be quite different, or they may vanish.", "Neptunium has no stable isotope, so this crystal is radioactive.", "Its gap is called direct or indirect in the zone of the magnetic cell, which is twice as large as the crystal's primitive cell and folds its bands.", "The formation energy isn't corrected for spin–orbit coupling.", "In our tests on NpO₂ and PuO₂, the gap in r²SCAN+U was 0.9 to 1.4 eV too narrow (against the measured gaps in McCleskey et al., J. Appl. Phys. 113, 013515, 2013).", "r²SCAN+U can choose the wrong magnetic order, or give one to a crystal that really has none."], "caution": "Some of these results are doubtful; see the notes after them.", "structure": {"cell": {"a": 6.481, "b": 6.773, "c": 10.567, "alpha": 127.98, "beta": 85.93, "gamma": 102.43}, "sites": [["K", "1a", 0, 0, 0], ["Ag", "2i", 0.4452, 0.2913, 0.802], ["Np", "1b", 0, 0, 0.5], ["Cl", "2i", 0.1019, 0.615, 0.2243], ["Cl", "2i", 0.1266, 0.8539, 0.6549], ["Cl", "2i", 0.3832, 0.2791, 0.5596], ["Cl", "2i", 0.5082, 0.2218, -0.0022]], "relaxed_in": "r²SCAN+U (U = 1 eV on Np)", "before_relaxation": {"source": "a calculated one from the Alexandria database", "space_group": "P-1", "cell": {"a": 6.397, "b": 7.178, "c": 9.322, "alpha": 109.98, "beta": 91.74, "gamma": 99.62}, "sites": [["K", "1a", 0, 0, 0], ["Ag", "2i", 0.4761, 0.3393, 0.8148], ["Np", "1b", 0, 0, 0.5], ["Cl", "2i", 0.116, 0.7702, 0.2489], ["Cl", "2i", 0.1567, 0.8169, 0.6508], ["Cl", "2i", 0.3514, 0.2527, 0.5379], ["Cl", "2i", 0.456, 0.2675, 0.058]]}}, "values": {"formation_energy_eV_per_atom": -1.469, "energy_above_hull_meV_per_atom": 38, "band_gap_eV": 0.24, "gap_is_direct": true, "least_direct_gap_eV": 0.24, "density_g_per_cm3": 3.62, "volume_Å3_per_atom": 29.66, "magnetic_order": "antiferromagnetic", "kind_of_order_is_decided_in_this_method": true, "net_moment_μB_per_formula_unit": 0.0, "band_gap_with_spin_orbit_eV": 0.27, "dimensions_of_bonding": 3, "is_polar": false, "nearest_neighbours_Å": {"Ag–Cl": 2.46, "Np–Cl": 2.62, "K–Cl": 3.21}, "neighbours": {"K": "8 Cl (6 at 3.21 to 3.32 and 2 at 3.81 Å)", "Ag": "5 Cl at 2.46 to 2.90 Å", "Np": "6 Cl at 2.62 Å [NpCl₆ octahedron]", "Cl1 and Cl2": "1 Np at 2.62 Å, 1 Ag at 2.76 to 2.90 Å and 1 K at 3.21 to 3.23 Å", "Cl3": "1 Ag at 2.57 Å and 1 Np at 2.62 Å", "Cl4": "2 Ag at 2.46 and 2.55 Å (83° apart) and 2 K at 3.32 and 3.81 Å"}, "shortest_distances_of_other_pairs_Å": {"Ag–Ag": 3.32, "Ag–Np": 3.68}, "lowest_mixture_of_other_formulas": [{"formula": "K2NpCl6", "space_group": "P2_1/c", "share_of_atoms": 0.375, "formation_energy_eV_per_atom": -2.22, "structure_is_from": "Alexandria"}, {"formula": "Ag3Cl5", "space_group": "C2/m", "share_of_atoms": 0.333, "formation_energy_eV_per_atom": -0.569, "structure_is_by_analogy": true}, {"formula": "Ag2NpCl6", "space_group": "Pnnm", "share_of_atoms": 0.188, "formation_energy_eV_per_atom": -1.448, "structure_is_from": "OQMD"}, {"formula": "NpCl4", "space_group": "C2/m", "share_of_atoms": 0.104, "formation_energy_eV_per_atom": -2.055, "structure_is_by_analogy": true}], "energy_above_that_mixture_meV_per_atom": 38}, "notes_on_the_results": {"notes": ["The crystal's relaxation moved far from the starting structure.", "Through its 5 Cl, Ag shares edges with 1 Ag and 1 Np, and a corner with 1 Np. Through its 6 Cl, Np shares edges with 2 Ag, and corners with 2 Ag. That count leaves out K.", "The NpCl₄ in the mixture lies 8 meV per atom below a measured form, which is in space group I4_1/amd (COD 4031207).", "Occupations of the f shells' natural orbitals, out of 1 for each spin, with U = 1 eV on Np: Np, majority 1.00 × 2, 0.99, 0.16, 0.15, 0.14, 0.00 and minority 0.10 × 2, 0.09, 0.03 × 3, 0.00. These 5f orbitals are found without spin–orbit coupling, which would mix them, so the real states are combinations of them.", "The electrons with a U may settle in several states, and this is the lowest that a search found in this cell.", "Spin–orbit coupling changes the gap by at most a third, and on average narrows the direct gaps by under a third of the least one, so the bands are taken not to be inverted by it."]}, "run_times": {"relaxation_and_ground_state": ["The learned potential PET-OMat, first guess at the structure, which DFT may not use (12 atoms): 11 s on 4 vCPUs (AMD EPYC).", "r²SCAN+U single point, 3 runs (12 atoms): from 80 s (72 k-points, light settings) to 4.0 min (24 k-points, spin-polarised) on 4 vCPUs (Intel Xeon), summing to 7.8 min.", "r²SCAN+U single point, 44 runs (spin-polarised): from 13 s (24 atoms, 12 k-points, light settings) to 26 min (24 atoms, 192 k-points) on 16 vCPUs, summing to 97 min.", "r²SCAN+U single point (48 atoms, 96 k-points, spin-polarised): 20 min on 32 vCPUs (Intel Xeon).", "r²SCAN+U search for the lowest filling of the orbitals, 2 runs (spin-polarised, light settings): 65 s (24 atoms, 4 k-points) and 2.8 min (12 atoms, 8 k-points) on 4 vCPUs (Intel Xeon).", "r²SCAN+U relaxation, 4 runs (spin-polarised): from 3.4 min (12 atoms, 120 k-points, 2 steps) to 1.7 h (48 atoms, 36 k-points, 16 steps) on 16 vCPUs (Intel Xeon), summing to 2.2 h.", "r²SCAN+U single point with band energies, 5 runs (24 atoms, spin-polarised): from 68 s (24 k-points, bands at 13 k-points) to 6.4 min (144 k-points, bands at 134 k-points) on 16 vCPUs, summing to 17 min.", "r²SCAN+U+SOC single point with band energies (24 atoms, 24 k-points, bands at 13 k-points): 17 min on 16 vCPUs (Intel Xeon).", "r²SCAN+U+SOC single point with band energies (24 atoms, 24 k-points, with a search for the band edges over many further k-points): 69 min on 32 vCPUs (Intel Xeon).", "Together these used 118 vCPU-hours."]}}